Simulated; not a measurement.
{"formula": "V4MoMn", "space_group": "P4/mmm", "property": "magnetic moments under pressure", "method": {"name": "r²SCAN, from cells of slightly less and more volume with the shape and atoms relaxed, at 0 K", "program": "dft", "known_error": "In our tests of r²SCAN on three strongly magnetic metals, the net moment's fall with pressure was within 12% of the measured one in two of them, but three times too small in YFe₂, and in 29 crystals whose d ln m/d ln V was 1 or more, another meta-GGA found no magnetic order in half, and typically differed by a factor of two in the rest."}, "notes": ["r²SCAN can give V, Cr or Mn moments that are too large, or that the real metal lacks, and may then make it far too soft. In one test, on ten metals in which a third or more of the atoms were of those elements and had at least 1 μB, three bulk moduli were 24 to 43% below the measured ones, and the rest within 18%.", "The remaining notes are on the crystal's structure and ground state.", "r²SCAN can give a metal moments that are too large, or that the real one lacks, and can choose the wrong order."], "caution": "Some of these results are doubtful; see the notes after them.", "structure": {"cell": {"a": 2.986, "c": 9.028}, "sites": [["V", "2g", 0, 0, 0.3391], ["V", "2h", 0.5, 0.5, 0.1701], ["Mo", "1a", 0, 0, 0], ["Mn", "1d", 0.5, 0.5, 0.5]], "relaxed_in": "r²SCAN", "starting_structure": "a calculated one from the Open Quantum Materials Database"}, "values": {"log_moment_slope_with_log_volume": 6.51, "hydrostatic_bulk_modulus_GPa": 127}, "ground_state": {"method": "r²SCAN", "program": "dft", "energy_above_hull_meV_per_atom": 28, "magnetic_order": "antiferromagnetic"}, "notes_on_the_results": {"notes": ["With 2% less and more volume (steps of 0.02 in ln V), and the shape and atoms relaxed, in the same magnetic order, the pressure changes by +2.73 and −2.37 GPa, which is a bulk modulus of 127 GPa. Each 1% of volume changes a by 0.36% and c by 0.29%.", "The integral of the spin density's size, which is 0.99 μB per atom, changes by −13.60% when squeezed and by +12.44% when stretched, so d ln m/d ln V is 6.51.", "Its elastic constants didn't settle whether the structure is mechanically stable, and these results are for it with its symmetry kept."]}, "run_times": {"this_property": ["r²SCAN relaxation in a fixed cell, 7 runs (12 atoms, 576 k-points, spin-polarised): from 23 s (1 step) to 65 s (4 steps) on 16 vCPUs (AMD EPYC), summing to 5.2 min."]}}